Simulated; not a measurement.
{"formula": "Ag2ZnSiSe4", "space_group": "I-4", "property": "surface energy and band edges", "of": {"face": "(1 1 0)", "terminations": ["Se, with AgZn at 0.23 Å beneath it as cut", "Se, with AgSi at 0.11 Å beneath it as cut"]}, "method": {"name": "r²SCAN on a slab", "program": "dft"}, "notes": ["The cut breaks 4.4 Ag–Se (2.64 to 2.69 Å), 2.2 Si–Se (2.29 Å) and 2.2 Zn–Se (2.45 Å) bonds per nm², for the two new faces together.", "The slab's two sides differ, so its energy and stress are their means, and any pair of numbers is in the order of the terminations.", "The slab is bare and stoichiometric. A learned potential (PET-OMat) chose its cut.", "The remaining notes are on the crystal's structure and ground state.", "r²SCAN puts Cu's and Ag's filled d levels too high, so such a compound's gap is typically 0.6 to 1.1 eV too narrow, and can close."], "caution": "Some of these results are doubtful; see the notes after them.", "structure": {"cell": {"a": 5.981, "c": 10.79}, "sites": [["Ag", "2a", 0, 0, 0], ["Ag", "2c", 0, 0.5, 0.25], ["Zn", "2b", 0, 0, 0.5], ["Si", "2d", 0, 0.5, 0.75], ["Se", "8g", 0.2096, 0.2645, 0.6295]], "relaxed_in": "r²SCAN", "starting_structure": "a calculated one, made by putting other elements into a structure from the Materials Project or the Crystallography Open Database and relaxing it with the learned potential PET-OMat", "slab": {"atoms": 40, "thickness_A": 21.1, "surface_cell": {"a": 6.85, "b": 6.85, "gamma": 103.8}}}, "values": {"mean_surface_energy_J_per_m2": null, "ionisation_energy_eV": null, "electron_affinity_eV": null}, "ground_state": {"method": "r²SCAN", "program": "dft", "energy_above_hull_meV_per_atom": 6, "magnetic_order": "none"}, "notes_on_the_results": {"notes": ["As cut, the slab has an electric field inside, from a polar cut or from charge that passes between its sides, and it wasn't relaxed. Another termination of this face needn't have one. Such a field tilts a slab's levels, and makes its energy depend on its thickness. So its figures are unreliable, and none is given as a value."], "on_the_method": {"known_error": "None applies, since it gives no value."}}, "run_times": {"this_property": ["The learned potential PET-OMat, first guess at the structure, which DFT may not use (8 atoms): 14 s on 4 vCPUs (AMD EPYC).", "The learned potential PET-OMat, screening and relaxations of candidate slabs, 5 runs (at most 128 atoms): from 61 s (1 face) to 5.6 min (14 faces) on 16 vCPUs, summing to 10 min.", "r²SCAN single point, 27 runs: from 24 s (48 atoms, 4 k-points, cell with vacuum) to 8.4 min (96 atoms, 28 k-points, cell with vacuum) on 16 vCPUs (AMD EPYC), summing to 48 min.", "r²SCAN single point, 9 runs: from 11 s (8 atoms, 54 k-points) to 34 s (16 atoms, 48 k-points) on 4 vCPUs (AMD EPYC), summing to 3.0 min.", "r²SCAN relaxation in a fixed cell, 4 runs (cell with vacuum): from 41 s (32 atoms, 6 k-points, 7 steps) to 97 s (80 atoms, 4 k-points, 6 steps) on 16 vCPUs (AMD EPYC), summing to 4.9 min.", "r²SCAN single point with band energies, 2 runs (cell with vacuum): 1.9 min (48 atoms, 9 k-points, bands at 20 k-points) and 3.2 min (80 atoms, 6 k-points, bands at 14 k-points) on 16 vCPUs (AMD EPYC).", "r²SCAN single point with band energies, 2 runs (8 atoms, bands at 1 k-point): 7 s (32 k-points) and 10 s (75 k-points) on 4 vCPUs (AMD EPYC).", "HSE06 single point with band energies (8 atoms, 75 k-points, bands at 2 k-points): 37 s on 16 vCPUs (AMD EPYC).", "HSE06 single point (48 atoms, 4 k-points, cell with vacuum): 64 min on 16 vCPUs (AMD EPYC).", "Together these used 36 vCPU-hours.", "These runs were for 9 cuts of its faces together."]}}